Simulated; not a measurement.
{"formula": "YBiOS2", "space_group": "P4/nmm", "property": "phonon spectrum", "method": {"name": "harmonic phonons by finite displacements in r²SCAN+rVV10", "program": "The DFT code for the forces and phonopy 4.13 for the interpolation, with our own scripts for the force constants and sums", "known_error": "In our tests of r²SCAN on insulators without moments, the highest optical frequency at Γ, without any longitudinal shift, was typically 1.3% from the measured one (91 crystals) and the entropy at 298 K 1.2% (62), with nine in ten within about 6 and 4%, but one soft polar mode was 30% too low."}, "notes": ["The force constants are from frozen waves at 8 distinct wavevectors, on a superlattice that is at least 11 Å across.", "The LO–TO splitting is from Born charges and ε∞ found by perturbation theory with r²SCAN.", "The optical frequencies at Γ are without the shift of the longitudinal modes.", "The sums over the modes are given whether or not the crystal survives to each temperature, and leave out anharmonicity and thermal expansion.", "An instability between the calculated wavevectors could be missed, as could a weak one to a uniform strain.", "The Debye temperature is that of a Debye spectrum with the same mean frequency, and can lie far from the usual one, which rests on the sound waves.", "Wavevectors q are in the reciprocal axes of the conventional cell.", "The vibrations are calculated without spin–orbit coupling, which can shift them with such heavy atoms.", "The remaining notes are on the crystal's structure and ground state.", "The ground state's two gaps alone don't show whether spin–orbit coupling has inverted the bands.", "Without spin–orbit coupling, the gap in r²SCAN+rVV10 of a compound of Pb, Bi or Po can be far wider than the real one, as it is in PbTe and Bi₂Te₃.", "With spin–orbit coupling a gap in r²SCAN+rVV10 is usually too narrow, unless the bands are inverted, so it needn't be nearer the real one than the gap without."], "caution": "Some of these results are doubtful; see the notes after them.", "structure": {"origin_choice": 2, "cell": {"a": 3.903, "c": 13.933}, "sites": [["Y", "2c", 0.25, 0.25, 0.0796], ["Bi", "2c", 0.25, 0.25, 0.6363], ["O", "2a", 0.75, 0.25, 0], ["S", "2c", 0.25, 0.25, 0.3933], ["S", "2c", 0.25, 0.25, 0.8164]], "relaxed_in": "r²SCAN+rVV10", "starting_structure": "a calculated one from the Open Quantum Materials Database"}, "values": {"has_imaginary_modes": false, "highest_frequency_cm-1": 594, "optical_frequencies_at_gamma_cm-1": [30, 30, 36, 36, 73, 80, 80, 91, 92, 92, 122, 122, 130, 130, 135, 142, 161, 161, 236, 313, 363, 363, 363, 365, 516, 516, 530], "highest_longitudinal_frequency_at_gamma_cm-1": 575, "frequencies_at_zone_boundary_cm-1": {"Z": [15, 15, 20, 20, 40, 40, 40, 54, 79, 79, 93, 93, 103, 121, 121, 131, 131, 140, 155, 160, 160, 236, 363, 363, 364, 365, 365, 516, 516, 575], "M": [63, 63, 70, 70, 72, 72, 119, 119, 130, 130, 145, 145, 146, 146, 163, 163, 173, 173, 176, 176, 259, 259, 325, 325, 326, 326, 355, 355, 594, 594], "A": [63, 63, 71, 71, 71, 71, 120, 120, 131, 131, 141, 141, 149, 149, 163, 163, 174, 174, 175, 175, 259, 259, 325, 325, 326, 326, 355, 355, 594, 594], "X": [67, 67, 68, 68, 105, 105, 117, 117, 118, 118, 135, 135, 138, 138, 190, 190, 234, 234, 259, 259, 281, 281, 320, 320, 400, 400, 448, 448, 522, 522], "R": [67, 67, 68, 68, 99, 99, 117, 117, 122, 122, 135, 135, 137, 137, 190, 190, 235, 235, 259, 259, 281, 281, 320, 320, 400, 400, 448, 448, 522, 522]}, "dispersion_cm-1": {"(ζ, 0, 0)": {"ζ = 0": [0, 0, 0, 30, 30, 36, 38, 73, 80, 91, 92, 92, 121, 122, 122, 130, 135, 142, 161, 161, 229, 236, 313, 363, 363, 365, 404, 516, 516, 530], "ζ = 1/4*": [38, 51, 54, 66, 82, 87, 92, 105, 113, 115, 119, 119, 134, 152, 163, 171, 175, 196, 203, 224, 238, 272, 307, 335, 367, 394, 453, 476, 496, 530], "ζ = 1/2": [67, 67, 68, 68, 105, 105, 117, 117, 118, 118, 135, 135, 138, 138, 190, 190, 234, 234, 259, 259, 281, 281, 320, 320, 400, 400, 448, 448, 522, 522]}, "(ζ, ζ, 0)": {"ζ = 0": [0, 0, 0, 30, 30, 36, 38, 73, 80, 91, 92, 92, 121, 122, 122, 130, 135, 142, 161, 161, 229, 236, 313, 363, 363, 365, 404, 516, 516, 530], "ζ = 1/4": [56, 56, 60, 68, 85, 98, 102, 108, 115, 124, 135, 140, 141, 154, 157, 159, 178, 185, 213, 233, 264, 268, 311, 330, 343, 364, 435, 441, 547, 562], "ζ = 1/2": [63, 63, 70, 70, 72, 72, 119, 119, 130, 130, 145, 145, 146, 146, 163, 163, 173, 173, 176, 176, 259, 259, 325, 325, 326, 326, 355, 355, 594, 594]}, "(0, 0, ζ)": {"ζ = 0": [0, 0, 0, 30, 30, 36, 36, 73, 80, 80, 92, 92, 101, 122, 122, 130, 130, 135, 158, 161, 161, 236, 363, 363, 363, 365, 365, 516, 516, 575], "ζ = 1/4*": [9, 9, 23, 26, 26, 38, 38, 66, 80, 80, 92, 92, 102, 121, 121, 131, 131, 137, 157, 161, 161, 236, 363, 363, 363, 365, 365, 516, 516, 575], "ζ = 1/2": [15, 15, 20, 20, 40, 40, 40, 54, 79, 79, 93, 93, 103, 121, 121, 131, 131, 140, 155, 160, 160, 236, 363, 363, 364, 365, 365, 516, 516, 575]}}, "density_of_states": {"bin_width_cm-1": 40, "percent_of_modes": [1, 14, 15, 17, 12, 7, 6, 3, 6, 6, 3, 2, 2, 3, 2]}, "mean_frequency_cm-1": 214, "mean_frequency_by_element_cm-1": {"Y": 174, "Bi": 86, "O": 429, "S": 191}, "debye_temperature_of_the_mean_frequency_K": 411, "widest_gap_cm-1": 26, "branch_groups": [{"branches": 22, "range_cm-1": [0, 281], "kinetic_energy_percent": {"S": 46, "Bi": 27, "Y": 26}}, {"branches": 8, "range_cm-1": [307, 594], "kinetic_energy_percent": {"O": 71, "S": 24}}], "zero_point_energy_meV_per_atom": 39.8, "vibrational_free_energy_meV_per_atom": {"50 K": 39, "100 K": 35, "200 K": 18, "298 K": -10, "600 K": -135, "1000 K": -360}, "vibrational_entropy_J_per_K_mol_atoms": {"50 K": 3.7, "100 K": 10.8, "200 K": 22.6, "298 K": 31.1, "600 K": 47.5, "1000 K": 60.0}, "isochoric_heat_capacity_J_per_K_mol_atoms": {"50 K": 6.9, "100 K": 13.8, "200 K": 20.0, "298 K": 22.3, "600 K": 24.2, "1000 K": 24.7}, "isochoric_specific_heat_at_298_K_J_per_g_K": 0.295, "mean_on_site_force_constant_N_per_m": {"Y": 192, "Bi": 122, "O": 184, "S": 81}, "rms_displacement_along_one_axis_at_298_K_Å": null, "rms_displacement_along_one_axis_at_0_K_Å": null, "rms_displacement_by_axis_at_298_K_Å": null}, "ground_state": {"method": "r²SCAN+rVV10", "program": "dft", "energy_above_hull_meV_per_atom": 56, "magnetic_order": "none"}, "notes_on_the_results": {"notes": ["No mode is imaginary at the wavevectors that were calculated. Between them the interpolation dips to 18i cm⁻¹ in a few modes, which is probably its own error. Calculated directly at q = (1/8, 0, 0), where it gave 15i, the lowest mode is 20 cm⁻¹.", "The zone's boundary is listed only where a wave doubles the cell. The softest mode there has 43% of its kinetic energy on Bi, 37% on Y and 13% on S, and moves the atoms mostly perpendicular to c.", "The displacements are unsettled and may be far off, and the sums at 50 to 200 K are less sure than the rest, since they rest on the longest waves, which the interpolation makes too soft.", "The dispersion's lines are in the reciprocal axes of the conventional cell, and run from Γ up to the wave that doubles the primitive cell. A point with * is interpolated, which is least sure for the lowest branches, and can make a real mode imaginary. At ζ = 0 the longitudinal modes have their shift for that direction. Here the interpolation may well make the lowest modes too soft."]}, "run_times": {"this_property": ["r²SCAN+rVV10 single point, 2 runs (10 atoms, 128 k-points): 13 to 16 s each on 4 vCPUs (AMD EPYC).", "r²SCAN+rVV10 single point, 47 runs: from 9 s (10 atoms, 128 k-points) to 2.3 min (80 atoms, 16 k-points) on 16 vCPUs (AMD EPYC), summing to 25 min.", "r²SCAN DFPT permittivity and Born charges with their ground state (10 atoms, 128 k-points, 432-point k-mesh for the density and further k-points of its own for the field's response): 83 s on 16 vCPUs (AMD EPYC).", "phonopy, phonon spectrum and thermal properties from given force constants (10 atoms): 2 s on 4 vCPUs (Intel Xeon).", "phonopy, phonon density of states from given force constants (10 atoms): 1 s on 4 vCPUs (Intel Xeon).", "phonopy, phonon dispersion from given force constants (10 atoms): 1 s on 4 vCPUs (Intel Xeon).", "Together these used 7.0 vCPU-hours."]}}